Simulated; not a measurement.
{"formula": "Rb2KInF6", "space_group": "Fm-3m", "property": "effective masses", "method": {"name": "r²SCAN without spin–orbit coupling or phonons, as the bare bands' conductivity masses, averaged over each edge's carriers at 300 K", "program": "The DFT code and BoltzTraP2 26.3.1", "known_error": "We have no test on bands as narrow as its holes', whose masses depend strongly on the functional, and whose real carriers often hop as small polarons, while in our tests the electrons' masses of 12 semiconductors were 8% off HSE06's."}, "notes": ["The distance to the next band is the least at one k-point, among the states within 0.1 eV of the edge.", "The remaining notes are on the crystal's structure and ground state.", "A real form can lie above another if it is made at high pressure or temperature. DFT can also misrank two forms, as r²SCAN puts rutile above anatase, and hcp Co above bcc.", "The gap of a halide in r²SCAN is typically 25 to 35% too narrow, by our tests."], "values": {"electron_mass_mₑ": 0.56, "electron_density_of_states_mass_mₑ": 0.56, "effective_density_of_conduction_states_at_300_K_per_cm3": 1e+19, "conduction_bottom_at": "Γ", "distance_to_the_next_conduction_band_eV": 3.29, "hole_mass_mₑ": 3.3, "hole_density_of_states_mass_mₑ": 19, "effective_density_of_valence_states_at_300_K_per_cm3": 2e+21, "valence_top_at": "L", "distance_to_the_next_valence_band_eV": 0.0}, "structure": {"cell": {"a": 9.121}, "sites": [["Rb", "8c", 0.25, 0.25, 0.25], ["K", "4a", 0, 0, 0], ["In", "4b", 0.5, 0.5, 0.5], ["F", "24e", 0.2729, 0, 0]], "relaxed_in": "r²SCAN", "starting_structure": "a measured one from the Crystallography Open Database"}, "ground_state": {"method": "r²SCAN", "program": "dft", "energy_above_hull_meV_per_atom": 15, "magnetic_order": "none"}, "notes_on_the_results": {"notes": ["Two bands meet at the valence top, to within 5 meV.", "The remaining notes are on the crystal's structure and ground state.", "The crystal lies 15 meV per atom above another structure of this formula, a measured one (COD 1529484) in space group P2_1/c."]}, "run_times": {"this_property": ["r²SCAN single point with band energies, 3 runs (10 atoms, 4×4×4 k-mesh): from 5 s (bands at 1 k-point) to 12 s (bands at 124 k-points) on 4 vCPUs (AMD EPYC), summing to 24 s.", "r²SCAN single point with band energies, 3 runs (10 atoms, 4×4×4 k-mesh): from 8 s (bands at 203 k-points) to 10 s (bands at 320 k-points) on 16 vCPUs (AMD EPYC), summing to 27 s.", "BoltzTraP2, band interpolation and Boltzmann transport (10 atoms, 9 bands, 307 irreducible k-points): 8 s on 4 vCPUs (Intel Xeon).", "Together these used 9.3 vCPU-minutes."]}}